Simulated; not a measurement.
{"formula": "NiCo5O12", "space_group": "P-1", "property": "phonon spectrum", "method": {"name": "harmonic phonons by finite displacements in r²SCAN+U+rVV10", "program": "The DFT code for the forces and phonopy 4.13 for the interpolation, with our own scripts for the force constants and sums", "known_error": "In our tests of r²SCAN on magnetic insulators, mostly with a U, the highest optical frequency at Γ, without any longitudinal shift, was typically 1% from the measured one and at worst 35% (17 crystals), and the entropy, which lacks the spins' part, up to 22% too low (4)."}, "notes": ["The force constants are from frozen waves at 8 distinct wavevectors, on a superlattice that is at least 9 Å across.", "The LO–TO splitting is from Born charges and ε∞ found by perturbation theory with PBEsol+U, on the crystal as relaxed in PBEsol+U, with a U of 3.32 eV on Co and 6.2 eV on Ni, so the longitudinal modes and the highest frequency are less sure than the rest.", "The optical frequencies at Γ are without the shift of the longitudinal modes.", "The sums over the modes are given whether or not the crystal survives to each temperature, and leave out anharmonicity, thermal expansion and the spins' part.", "An instability between the calculated wavevectors could be missed, as could a weak one to a uniform strain.", "The Debye temperature is that of a Debye spectrum with the same mean frequency, and can lie far from the usual one, which rests on the sound waves.", "The dispersion's lines are in the reciprocal axes of the conventional cell, and run from Γ up to the wave that doubles the primitive cell. A point with * is interpolated, which is least sure for the lowest branches, and can make a real mode imaginary. At ζ = 0 the longitudinal modes have their shift for that direction. On a superlattice under 10 Å across, a low mode with * can be off by half or more, as one was in our test of HfVGe.", "Wavevectors q are in the reciprocal axes of the conventional cell.", "The remaining notes are on the crystal's structure and ground state.", "The crystal's structure is within 0.1 Å of space group C2/m.", "In our tests on oxides, the gap in r²SCAN with a U missed measured ones by 0.5 eV on average, and was about as often too wide as too narrow.", "r²SCAN+U+rVV10 can choose the wrong magnetic order, or give one to a crystal that really has none.", "With a U, an order of the d orbitals can distort a crystal far more than it really does."], "caution": "Some of these results are doubtful; see the notes after them.", "values": {"has_imaginary_modes": false, "highest_frequency_cm-1": 710, "optical_frequencies_at_gamma_cm-1": [37, 39, 78, 216, 222, 222, 246, 385, 385, 396, 402, 402, 403, 407, 409, 461, 461, 464, 477, 486, 489, 492, 494, 497, 497, 498, 518, 527, 529, 537, 540, 571, 574, 574, 576, 579, 582, 583, 592, 595, 596, 598, 602, 603, 606, 620, 621, 626, 630, 630, 643], "highest_longitudinal_frequency_at_gamma_cm-1": 710, "frequencies_at_zone_boundary_cm-1": {"q = (0, 0, 1/2)": [26, 26, 28, 28, 54, 54, 216, 222, 222, 247, 385, 385, 396, 402, 402, 403, 407, 409, 460, 461, 465, 477, 487, 489, 491, 493, 496, 497, 500, 519, 527, 530, 536, 539, 572, 573, 574, 576, 579, 582, 587, 590, 592, 597, 597, 602, 603, 618, 620, 623, 626, 630, 630, 644], "q = (1/2, 1/2, 0)": [125, 126, 126, 135, 217, 218, 220, 223, 229, 235, 268, 268, 295, 304, 314, 315, 432, 442, 445, 450, 456, 470, 505, 508, 509, 527, 535, 541, 541, 549, 549, 549, 556, 557, 563, 568, 575, 578, 582, 584, 585, 588, 590, 594, 596, 603, 612, 620, 625, 634, 666, 667, 681, 681], "q = (1/2, 1/2, 1/2)": [125, 126, 126, 135, 218, 218, 220, 223, 228, 236, 268, 268, 295, 304, 314, 315, 432, 442, 442, 451, 455, 471, 505, 509, 509, 527, 535, 541, 541, 546, 549, 550, 555, 559, 563, 568, 574, 578, 582, 583, 583, 590, 591, 595, 596, 602, 612, 620, 624, 635, 668, 669, 679, 679], "q = (1/2, 0, 0)": [127, 129, 129, 134, 207, 207, 208, 212, 225, 229, 299, 300, 302, 311, 313, 316, 417, 437, 439, 446, 458, 463, 503, 503, 510, 518, 540, 546, 546, 548, 548, 549, 556, 560, 565, 571, 573, 573, 578, 580, 582, 584, 587, 594, 596, 611, 615, 618, 630, 635, 664, 664, 679, 679], "q = (0, 1/2, 0)": [127, 129, 129, 134, 207, 207, 208, 212, 225, 228, 299, 300, 302, 311, 313, 316, 416, 437, 440, 446, 456, 462, 503, 503, 510, 518, 540, 546, 546, 548, 548, 550, 559, 560, 563, 571, 573, 573, 577, 578, 582, 588, 589, 593, 595, 611, 615, 617, 631, 634, 664, 664, 679, 679], "q = (0, 1/2, 1/2)": [127, 129, 129, 135, 207, 208, 208, 212, 225, 229, 300, 300, 302, 310, 313, 316, 417, 437, 439, 446, 458, 463, 503, 503, 510, 518, 540, 546, 546, 548, 548, 550, 556, 559, 565, 570, 574, 574, 576, 577, 582, 587, 588, 594, 597, 610, 615, 618, 630, 635, 666, 666, 677, 677], "q = (1/2, 0, 1/2)": [127, 129, 130, 135, 208, 208, 208, 212, 225, 228, 300, 300, 301, 310, 313, 316, 416, 437, 440, 446, 456, 462, 503, 504, 510, 518, 540, 545, 546, 548, 548, 550, 559, 559, 563, 570, 573, 574, 575, 576, 582, 589, 590, 594, 596, 610, 615, 617, 631, 634, 667, 667, 676, 677]}, "dispersion_cm-1": {"(ζ, 0, 0)": {"ζ = 0": [0, 0, 0, 37, 39, 78, 216, 222, 223, 246, 385, 385, 396, 402, 402, 403, 407, 409, 461, 461, 464, 477, 486, 489, 492, 494, 497, 497, 498, 518, 527, 529, 537, 540, 571, 574, 574, 576, 580, 582, 583, 591, 595, 598, 598, 603, 606, 615, 620, 626, 630, 630, 643, 709], "ζ = 1/4*": [50, 82, 98, 108, 168, 169, 198, 201, 210, 226, 327, 336, 348, 354, 384, 395, 408, 425, 441, 444, 447, 454, 465, 484, 520, 527, 530, 532, 536, 542, 544, 550, 552, 561, 567, 569, 574, 577, 579, 581, 582, 584, 592, 594, 600, 607, 611, 619, 626, 628, 634, 641, 668, 704], "ζ = 1/2": [127, 129, 129, 134, 207, 207, 208, 212, 225, 229, 299, 300, 302, 311, 313, 316, 417, 437, 439, 446, 458, 463, 503, 503, 510, 518, 540, 546, 546, 548, 548, 549, 556, 560, 565, 571, 573, 573, 578, 580, 582, 584, 587, 594, 596, 611, 615, 618, 630, 635, 664, 664, 679, 679]}, "(0, ζ, 0)": {"ζ = 0": [0, 0, 0, 37, 39, 78, 216, 222, 223, 246, 385, 385, 396, 402, 402, 403, 407, 409, 461, 461, 464, 477, 486, 489, 492, 494, 497, 497, 498, 518, 527, 529, 537, 540, 571, 574, 574, 576, 580, 582, 583, 591, 595, 598, 598, 603, 606, 615, 620, 626, 630, 630, 643, 709], "ζ = 1/4*": [50, 82, 98, 108, 168, 169, 198, 201, 210, 226, 327, 336, 348, 354, 385, 394, 408, 425, 441, 443, 446, 455, 467, 484, 520, 527, 529, 533, 536, 542, 544, 549, 553, 561, 566, 569, 575, 576, 578, 581, 582, 585, 592, 595, 599, 607, 610, 620, 626, 628, 634, 641, 669, 703], "ζ = 1/2": [127, 129, 129, 134, 207, 207, 208, 212, 225, 228, 299, 300, 302, 311, 313, 316, 416, 437, 440, 446, 456, 462, 503, 503, 510, 518, 540, 546, 546, 548, 548, 550, 559, 560, 563, 571, 573, 573, 577, 578, 582, 588, 589, 593, 595, 611, 615, 617, 631, 634, 664, 664, 679, 679]}, "(0, 0, ζ)": {"ζ = 0": [0, 0, 0, 37, 39, 78, 216, 222, 223, 247, 385, 385, 396, 402, 402, 403, 407, 409, 461, 461, 464, 478, 486, 489, 492, 494, 497, 497, 498, 519, 527, 529, 537, 540, 571, 574, 574, 576, 579, 582, 583, 591, 595, 596, 598, 602, 603, 616, 620, 623, 626, 630, 630, 644], "ζ = 1/4*": [14, 15, 29, 34, 36, 72, 216, 222, 223, 247, 385, 385, 396, 402, 402, 403, 407, 409, 460, 461, 464, 477, 487, 488, 492, 493, 495, 497, 499, 519, 527, 529, 536, 540, 572, 573, 574, 576, 579, 582, 584, 592, 593, 596, 597, 602, 603, 617, 620, 623, 626, 630, 630, 644], "ζ = 1/2": [26, 26, 28, 28, 54, 54, 216, 222, 222, 247, 385, 385, 396, 402, 402, 403, 407, 409, 460, 461, 465, 477, 487, 489, 491, 493, 496, 497, 500, 519, 527, 530, 536, 539, 572, 573, 574, 576, 579, 582, 587, 590, 592, 597, 597, 602, 603, 618, 620, 623, 626, 630, 630, 644]}}, "density_of_states": {"bin_width_cm-1": 40, "percent_of_modes": [0, 2, 2, 3, 4, 6, 3, 3, 3, 4, 4, 7, 7, 15, 22, 9, 6, 2]}, "mean_frequency_cm-1": 460, "mean_frequency_by_element_cm-1": {"Ni": 373, "Co": 350, "O": 513}, "debye_temperature_of_the_mean_frequency_K": 882, "widest_gap_cm-1": 0, "zero_point_energy_meV_per_atom": 85.5, "vibrational_free_energy_meV_per_atom": {"50 K": 85, "100 K": 85, "200 K": 80, "298 K": 70, "600 K": 7, "1000 K": -130}, "vibrational_entropy_J_per_K_mol_atoms": {"50 K": 0.6, "100 K": 2.2, "200 K": 7.2, "298 K": 12.8, "600 K": 26.7, "1000 K": 38.5}, "isochoric_heat_capacity_J_per_K_mol_atoms": {"50 K": 1.2, "100 K": 4.0, "200 K": 11.3, "298 K": 16.5, "600 K": 22.3, "1000 K": 23.9}, "isochoric_specific_heat_at_298_K_J_per_g_K": 0.546, "mean_on_site_force_constant_N_per_m": {"Ni": 598, "Co": 536, "O": 265}, "rms_displacement_along_one_axis_at_298_K_Å": {"Ni": 0.064, "Co": 0.067, "O": 0.077}, "rms_displacement_along_one_axis_at_0_K_Å": {"Ni": 0.034, "Co": 0.035, "O": 0.05}, "rms_displacement_by_axis_at_298_K_Å": {"Ni": {"a": 0.052, "b": 0.052, "c": 0.081}, "Co": {"a": 0.055, "b": 0.055, "c": 0.087}, "O": {"a": 0.07, "b": 0.07, "c": 0.088}}}, "structure": {"cell": {"a": 4.837, "b": 4.837, "c": 8.832, "alpha": 79.57, "beta": 84.75, "gamma": 60.48}, "sites": [["Ni", "1a", 0, 0, 0], ["Co", "1g", 0, 0.5, 0.5], ["Co", "2i", 0.3335, 0.3335, 0], ["Co", "2i", 0.3333, 0.8334, 0.5], ["O", "2i", 0.0002, 0.8689, 0.3927], ["O", "2i", 0.0005, 0.7025, 0.8932], ["O", "2i", 0.3302, 0.6339, 0.1076], ["O", "2i", 0.3331, 0.0351, 0.8932], ["O", "2i", 0.333, 0.4645, 0.6074], ["O", "2i", 0.3336, 0.2022, 0.3926]], "relaxed_in": "r²SCAN+U+rVV10 (U = 2.4 eV on Ni and 2.3 eV on Co)", "starting_structure": "a calculated one from the Materials Project"}, "ground_state": {"method": "r²SCAN+U+rVV10", "program": "dft", "energy_above_hull_meV_per_atom": 193, "magnetic_order": "antiferromagnetic"}, "notes_on_the_results": {"notes": ["The zone's boundary is listed only where a wave doubles the cell. The softest mode there has 65% of its kinetic energy on Co and 35% on O.", "The spectrum has no gap wider than 6 cm⁻¹.", "The displacements are rough, since they rest on long waves that slide layers, chains or molecules past one another.", "The forces are those of its calculated antiferromagnetic order at 0 K.", "Its d or f orbitals are ordered, and how its modes split depends on which of their states the search found.", "The remaining notes are on the crystal's structure and ground state.", "The crystal's relaxation began in space group C2/m with 18 atoms in the primitive cell, and didn't keep that symmetry."]}, "run_times": {"this_property": ["r²SCAN+U+rVV10 single point, 260 runs (spin-polarised): from 39 s (36 atoms, 96 k-points) to 8.2 min (72 atoms, 48 k-points) on 16 vCPUs, summing to 10 h.", "PBEsol+U single point, 3 runs (36 atoms, spin-polarised): from 43 s (36 k-points) to 2.2 min (128 k-points) on 4 vCPUs (Intel Xeon), summing to 4.0 min.", "PBEsol+U search for the lowest filling of the orbitals (36 atoms, 12 k-points, spin-polarised, light settings): 2.8 min on 16 vCPUs (AMD EPYC).", "PBEsol+U relaxation, 2 runs (36 atoms, 54 k-points, spin-polarised): 4 s (2 steps) and 8 s (10 steps) on one H100 GPU.", "PBEsol+U relaxation (36 atoms, 96 k-points, spin-polarised, 2 steps): 50 s on 16 vCPUs (Intel Xeon).", "PBEsol+U single point with band energies, 2 runs (36 atoms, 96 k-points, spin-polarised): 57 s (bands at 46 k-points) and 1.7 min (bands at 216 k-points) on 16 vCPUs (AMD EPYC).", "PBEsol+U single point with band energies (36 atoms, 96 k-points, bands at 15 k-points, spin-polarised): 4 s on one H100 GPU.", "PBEsol+U DFPT permittivity and Born charges with their ground state (36 atoms, 72 k-points, further k-points of its own for the field's response, spin-polarised): 34 min on 16 vCPUs (Intel Xeon Platinum 8375C).", "phonopy, phonon spectrum and thermal properties from given force constants (18 atoms): 12 s on 4 vCPUs (AMD EPYC).", "phonopy, phonon density of states from given force constants (18 atoms): 5 s on 4 vCPUs (AMD EPYC).", "phonopy, phonon dispersion from given force constants (18 atoms): 1 s on 4 vCPUs (AMD EPYC).", "Together these used 175 vCPU-hours and 16 s of an H100."]}}